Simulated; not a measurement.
{"formula": "K2HgNp3O12", "space_group": "C2/m", "property": "refractive index and optical absorption", "method": {"name": "r²SCAN by independent particles, moved to HSE06's gap, without excitons, local fields, phonons or spin–orbit coupling", "program": "dft", "known_error": "We have no test on magnets, and in our tests on 54 other crystals with direct gaps over 1.2 eV, it missed the refractive index measured below the gap by 3% on average."}, "notes": ["Spin–orbit coupling, which is left out, splits a partly filled f shell, and may change the gap and this spectrum markedly.", "The onsets share the error of HSE06's gap. We have no test on such magnets, and in our tests on four magnetic dioxides of actinides HSE06 missed the measured gap by 0.3 eV on average.", "Coordinates of k are in the reciprocal axes of the conventional cell.", "The remaining notes are on the crystal's structure and ground state.", "A partly filled 5f shell has several states in r²SCAN, and a calculation can end in one that is up to 0.1 eV per atom above the lowest, with another gap and another ranking of the magnetic orders. An order of the 5f electrons can distort a crystal far more here than it really does: in our tests it strained a cubic one by 3.5%.", "The ground state's moments on neptunium are the spins alone, without the orbital moments that spin–orbit coupling brings. The real moments on neptunium, and their order, may be quite different, or they may vanish.", "r²SCAN puts the filled 5f levels of neptunium too high and the empty ones too low, so the real gap may be much wider than r²SCAN's, as it was by 1.5 to 2 eV in our tests of three dioxides.", "With spin–orbit coupling a gap in r²SCAN is usually too narrow, so it needn't be nearer the real one than the gap without.", "r²SCAN can choose the wrong magnetic order, or give one to a crystal that really has none."], "caution": "Some of these results are doubtful; see the notes after them.", "structure": {"cell": {"a": 13.017, "b": 7.907, "c": 7.082, "beta": 118.42}, "sites": [["K", "4i", 0.3344, 0, 0.558], ["Hg", "2a", 0, 0, 0], ["Np", "2c", 0, 0, 0.5], ["Np", "4e", 0.25, 0.25, 0], ["O", "4i", 0.0847, 0, 0.3213], ["O", "4i", 0.2553, 0, 0.112], ["O", "8j", 0.1134, 0.1876, 0.6878], ["O", "8j", 0.1457, 0.304, 0.09]], "relaxed_in": "r²SCAN", "starting_structure": "a calculated one from the Alexandria database"}, "values": {"refractive_index_at_long_wavelengths": 2.04, "electronic_permittivity": 4.16, "refractive_index_at_589_nm": 2.13, "refractive_index_at_589_nm_by_polarisation": {"at 15° from a": 2.03, "along b": 2.16, "at 43° from c": 2.19}, "birefringence_at_long_wavelengths": 0.105, "birefringence_at_589_nm": 0.158, "abbe_number": null, "onset_of_direct_absorption_at_1_per_μm_eV": 3.46, "onset_above_band_gap_eV": 0.8, "onset_of_direct_absorption_at_10_per_μm_eV": 3.76, "direct_absorption_at_589_nm_per_μm": 0, "efficiency_of_an_ideal_solar_cell_0.5_μm_thick_by_direct_absorption_percent": 2.5}, "ground_state": {"method": "r²SCAN", "program": "dft", "energy_above_hull_meV_per_atom": 58, "magnetic_order": "ferromagnetic", "kind_of_order_is_decided_in_this_method": false}, "notes_on_the_results": {"notes": ["Every transition is moved up by 1.89 eV, which makes the least direct gap 2.70 eV, as in HSE06. The band gap in HSE06 is 2.67 eV, and without a phonon or the flip of a spin nothing is absorbed between the two.", "The transition across r²SCAN's least direct gap, at the zone-boundary point k = (0, 0, 0.5), is forbidden or nearly so: its Kane energy 2|p|²/m is under 0.01 eV. The first transition at that point whose mean Kane energy is 1 eV or more lies 1.89 eV higher.", "Direct absorption that is under 1 per μm, but can still matter in a thick piece, begins at the least direct gap of 2.70 eV.", "Some polarisation reaches 1 per μm at 2.71 eV, but from 2.77 to 3.26 eV none does, and only at 3.48 eV do they all. The first polarisation lies at 51° from c and the last at 30° from a, 83° apart. In between, the strongest absorption falls back to 0.00 per μm, at 2.88 eV.", "Up to 10 eV, the mean ε₂, smoothed by 0.1 eV, has peaks of 3.7 at 4.0 eV, 3.5 at 5.3 eV, 3.9 at 7.0 eV and 3.1 at 9.0 eV.", "The mean index rises by 0.0801 from 656 to 486 nm, for an Abbe number of 14.1, which doesn't count, since the crystal absorbs at or near those wavelengths.", "Sunlight (AM1.5G) offers 4.3 mA/cm² above the band gap of 2.67 eV, of which a film 500 nm thick on a mirror, with no reflection at its front, absorbs 1.2. With only the radiative loss of a perfect absorber with that gap, a film's efficiency would be 2.5%. That is as uncertain as the absorption near the edge.", "The shift exceeds the gap that it corrects, so the strength of the absorption near the edge is uncertain. Where that absorption is strong, the index is uncertain too, even at long wavelengths. In a magnet one shift for all transitions is crude, and those within an ion's own shell, which colour many such crystals, are missing. With Np, spin–orbit coupling could lower the edge by anything from almost nothing to about 1.2 eV, and no value from this spectrum is corrected for that. If p, d or f levels of Hg and Np form a band edge, spin–orbit coupling mixes them, which can brighten a weak or forbidden transition, though not one that parity forbids, and can shrink the spread between polarisations. r²SCAN misplaces the f levels of Np, so the transitions from or to them are unreliable.", "A weaker band lies below the main absorption, and the onset at 1 per μm may be either's.", "The remaining notes are on the crystal's structure and ground state.", "The crystal's relaxation moved far from the starting structure.", "The crystal's relaxation began in space group R-3m with 18 atoms in the primitive cell, and didn't keep that symmetry.", "The magnetic order is undecided, since the lowest states are too close to rank with confidence."]}, "run_times": {"this_property": ["HSE06 single point with band energies, 2 runs (18 atoms, 3×3×3 k-mesh, bands at 5 k-points, spin-polarised): 3.6 to 5.0 min each on 16 vCPUs.", "PBEsol+U single point, 2 runs (18 atoms, 2×2×2 k-mesh, spin-polarised): 38 to 51 s each on 4 vCPUs (Intel Xeon).", "PBEsol+U search for the lowest filling of the orbitals (18 atoms, 2×2×2 k-mesh, spin-polarised, light settings): 5.7 min on 4 vCPUs (Intel Xeon).", "r²SCAN single point with independent-particle optics, 2 runs (18 atoms, 120 k-points, spin-polarised): 33 s (1 k-point for the optics, 61 empty bands) and 14 min (100 empty bands, k·p interpolation between the k-points) on 16 vCPUs.", "Together these used 6.6 vCPU-hours."]}}